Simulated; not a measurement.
{"formula": "Rb2AgZnF6", "space_group": "I4/mmm", "property": "refractive index and optical absorption", "method": {"name": "r²SCAN by independent particles, moved to HSE06's gap, without excitons, local fields, phonons or spin–orbit coupling", "program": "dft", "known_error": "We have no test on magnets, and in our tests on 54 other crystals with direct gaps over 1.2 eV, it missed the refractive index measured below the gap by 3% on average."}, "notes": ["The onsets share the error of HSE06's gap. We have no test on such magnets, and in our tests on 44 magnetic insulators of 3d metals HSE06 missed the measured gap by 0.7 eV on average.", "The remaining notes are on the crystal's structure and ground state.", "r²SCAN can choose the wrong magnetic order, or give one to a crystal that really has none."], "caution": "Some of these results are doubtful; see the notes after them.", "structure": {"cell": {"a": 5.911, "c": 8.837}, "sites": [["Rb", "4d", 0, 0.5, 0.25], ["Ag", "2a", 0, 0, 0], ["Zn", "2b", 0, 0, 0.5], ["F", "4e", 0, 0, 0.2806], ["F", "8h", 0.2536, 0.2536, 0]], "relaxed_in": "r²SCAN", "starting_structure": "a calculated one from the Alexandria database"}, "values": {"refractive_index_at_long_wavelengths": 1.78, "electronic_permittivity": 3.15, "refractive_index_at_589_nm": 2.09, "refractive_index_at_589_nm_by_polarisation": {"across c": 2.22, "along c": 1.82}, "birefringence_at_long_wavelengths": 0.249, "birefringence_at_589_nm": 0.459, "abbe_number": null, "onset_of_direct_absorption_at_1_per_μm_eV": 2.33, "onset_above_band_gap_eV": 0.18, "onset_of_direct_absorption_at_10_per_μm_eV": 2.39, "direct_absorption_at_589_nm_per_μm": 0, "efficiency_of_an_ideal_solar_cell_0.5_μm_thick_by_direct_absorption_percent": 14.3}, "ground_state": {"method": "r²SCAN", "program": "dft", "energy_above_hull_meV_per_atom": 11, "magnetic_order": "antiferromagnetic"}, "notes_on_the_results": {"notes": ["Every transition is moved up by 1.59 eV, which makes the least direct gap 2.33 eV, as in HSE06. The band gap in HSE06 is 2.16 eV, and without phonons nothing is absorbed between the two.", "The transition across r²SCAN's least direct gap is weak: its Kane energy 2|p|²/m is 0.12 eV, as a mean over polarisations (0.06 across c and 0.23 along c). No transition at that point up to 3.0 eV higher has a mean Kane energy of 1 eV. But absorption is strong just above that gap, so the transition across the least direct gap doesn't describe the edge.", "The polarisations' onsets lie close together: their spread, from where one reaches 1 per μm to where all do, is 0.03 eV.", "Up to 9 eV, the mean ε₂, smoothed by 0.1 eV, has peaks of 3.5 at 2.5 eV, 1.6 at 4.4 eV and 0.42 at 6.9 eV.", "The mean index doesn't rise from 656 nm to 486, where it is 1.97 and 1.84, so it has no Abbe number.", "Sunlight (AM1.5G) offers 11.4 mA/cm² above the band gap of 2.16 eV, of which a film 500 nm thick on a mirror, with no reflection at its front, absorbs 8.4 by direct transitions. With only the radiative loss of a perfect absorber with that gap, a film's efficiency would be 14.3%. That is as uncertain as the absorption near the edge.", "The shift exceeds the gap that it corrects, so the strength of the absorption near the edge is uncertain. Where that absorption is strong, the index is uncertain too, even at long wavelengths. In a magnet one shift for all transitions is crude, and those within an ion's own shell, which colour many such crystals, are missing.", "The order of its spins splits polarisations that the given structure makes alike, so the spread of the onsets is unsure, and the birefringence may owe something to that order.", "The remaining notes are on the crystal's structure and ground state.", "Without a U, the gap in r²SCAN of a compound with moments on an open d shell can be several times too narrow."]}, "run_times": {"this_property": ["HSE06 single point with band energies (20 atoms, 24 k-points, bands at 7 k-points, spin-polarised): 78 s on 16 vCPUs (Intel Xeon).", "r²SCAN single point with independent-particle optics (20 atoms, 256 k-points, 156 bands, k·p interpolation between the k-points, spin-polarised): 2.0 min on 16 vCPUs (Intel Xeon).", "r²SCAN single point with independent-particle optics (20 atoms, 256 k-points, 1 k-point for the optics, 27 empty bands, spin-polarised): 97 s on 16 vCPUs (Intel Xeon).", "Together these used 78 vCPU-minutes."]}}